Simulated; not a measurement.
{"material": "amorphous Zr₄₆Sc₂₂Hf₁₈Al₁₄ oxide", "nominal_atomic_percent": {"Al": 4.96, "Hf": 6.38, "O": 64.54, "Sc": 7.8, "Zr": 16.31}, "how_its_cells_were_made": "The learned potential PET-MAD-S 1.6 cooled 6 melts of about 98 atoms (starting temperature 3700 to 4100 K) at 82 to 91 K/ps, with its pressure corrected to DFT's, to 45% of their starting temperature, and then to 300 K in a few ps. VASP, in r²SCAN+rVV10 without spin, then relaxed each glass's atoms and volume at 0 K. Springs kept the hot anions from pairing. So fast a quench leaves more disorder than a real glass has, and the composition may really crystallise or unmix.", "cell": "Number 5 of 6. One cell's values scatter about the glass's.", "atoms_in_the_cell": {"Al": 5, "Hf": 6, "O": 62, "Sc": 7, "Zr": 16}, "structure": {"method": "A learned potential's quench, last relaxed in r²SCAN+rVV10 by our DFT code.", "cubic_cell_side_angstrom": 10.622, "positions_angstrom": {"Al": [[8.15, 0.04, 0.69], [2.35, 6.81, 2.12], [5.59, 10.15, 5.16], [5.85, 0.87, 8.05], [7.59, 3.74, 7.03]], "Hf": [[0.64, 9.54, 0.79], [4.64, 1.08, 0.18], [3.19, 1.65, 6.29], [7.66, 7.4, 3.94], [5.57, 2.58, 3.12], [10.26, 2.39, 1.76]], "O": [[6.08, 4.87, 7.26], [9.92, 0.56, 4.72], [7.27, 10.41, 8.51], [6.98, 2.09, 7.3], [6.65, 7.12, 2.17], [7.97, 7.55, 6.01], [6.81, 4.16, 2.25], [8.16, 3.86, 8.85], [5.09, 8.46, 5.91], [8.19, 1.46, 10.26], [4.84, 7.34, 8.51], [3.89, 3.53, 6.79], [5.7, 4.73, 10.5], [10.08, 8.1, 7.6], [1.43, 9.95, 9.65], [1.47, 7.42, 3.64], [9.29, 2.62, 6.58], [3.86, 2.17, 1.89], [9.2, 8.85, 3.8], [1.38, 4.05, 5.08], [1.46, 2.41, 2.7], [8.76, 0.93, 2.16], [9.36, 9.41, 0.46], [9.11, 6.03, 3.56], [2.32, 0.4, 7.67], [7.31, 7.78, 8.38], [1.52, 2.74, 7.18], [1.82, 8.93, 5.79], [3.95, 7.3, 2.91], [1.81, 7.77, 0.72], [6.55, 9.84, 0.8], [2.07, 7.59, 8.37], [4.83, 7.76, 0.42], [3.82, 10.31, 1.47], [9.78, 3.34, 3.71], [3.36, 5.62, 0.9], [5.58, 2.27, 9.32], [0.89, 3.6, 0.4], [6.19, 1.87, 1.25], [4.9, 0.55, 6.55], [8.49, 4.91, 6.02], [10.38, 2.37, 9.05], [4.05, 9.81, 4.04], [4.84, 10.42, 9.24], [7.4, 10.22, 5.84], [3.53, 6.1, 5.88], [3.08, 2.28, 10.14], [6.55, 9.11, 3.72], [6.25, 0.86, 3.89], [1.28, 10.06, 2.68], [1.77, 0.92, 5.0], [3.1, 5.08, 8.81], [4.38, 4.44, 3.13], [9.96, 10.6, 7.66], [0.64, 6.27, 5.93], [0.25, 5.18, 8.21], [1.53, 5.23, 2.45], [9.04, 3.76, 0.85], [6.45, 3.4, 4.82], [0.55, 0.98, 0.61], [3.95, 2.07, 4.4], [6.24, 6.11, 4.76]], "Sc": [[5.97, 8.77, 9.6], [4.81, 4.05, 8.64], [4.83, 4.59, 5.21], [8.02, 4.36, 4.07], [9.64, 6.25, 7.01], [10.07, 4.17, 9.7], [0.46, 9.48, 4.35]], "Zr": [[0.18, 2.34, 5.38], [3.31, 7.9, 4.92], [1.47, 1.42, 9.28], [8.16, 0.01, 3.95], [1.94, 4.86, 7.02], [5.36, 5.68, 1.73], [6.07, 6.94, 6.89], [8.38, 9.18, 7.3], [3.27, 6.92, 9.76], [0.42, 5.55, 4.06], [2.83, 0.81, 3.14], [8.74, 1.49, 8.25], [2.55, 3.71, 1.45], [1.19, 9.21, 7.75], [7.19, 3.29, 0.17], [5.18, 8.92, 2.15]]}}, "density": {"method": "The volume that VASP's r²SCAN+rVV10 gave after the learned potential's quench.", "known_error": "It was 4% from the measured density (root mean square) in 45 oxide glasses and dense films.", "g_per_cm3": 5.5}, "thermal_conductivity": {"method": "Calculated by the harmonic theory of Allen and Feldman, in r²SCAN+rVV10 without spin, by our plane-wave PAW DFT code. That relaxed the cell's atoms again at its volume, to 0.003 eV/Å, and found its force constants by perturbation theory, at 500 eV and Γ. They were interpolated to 4×4×4 wavevectors, with the long-ranged forces of the Born charges. A mode's diffusivity sums its couplings to the others by the heat flux, and we gave that sum's delta function a Gaussian's standard deviation of 1.3 meV, which is four spacings of the lower half of the modes. The modes have Bose–Einstein statistics, and the structure is frozen at every temperature. Anharmonicity, the long free paths of sound waves, any electrons' heat and a film's interfaces are left out.", "known_error": "It usually reads low, and it failed its check on films. For about 55 bulk oxide glasses at room temperature, it gave a median 0.8 of the measured value, and 0.65 to 1.1 for eight in ten. About a quarter of those were measured as diffusivities, which we multiplied by our own heat capacities. For 19 oxide and nitride films the median was 0.8 too, but that range was 0.5 to 1.6, and it predicted the changes between one laboratory's films no better than assuming none. In–Zn and In–Ga–Zn oxides read 0.45 to 0.75, and no oxide of Hf or Zr could be checked. Other temperatures are nearly unchecked, and the cold values can be much lower still, as Si₃N₄'s was at 100 K.", "at_300_k_w_per_m_k": 0.946, "along_x_y_and_z_at_300_k_w_per_m_k": [0.959, 0.908, 0.971], "by_temperature_w_per_m_k": {"100 K": 0.434, "150 K": 0.629, "200 K": 0.772, "250 K": 0.874, "300 K": 0.946, "400 K": 1.03, "500 K": 1.08, "600 K": 1.11}}, "dielectric_response": {"method": "Perturbation theory in r²SCAN+rVV10 by our DFT code, on a shifted 2×2×2 mesh, with the ions' part from the harmonic modes at Γ. One soft mode can dominate that part in a cell.", "known_error": "These weren't themselves checked against measurements. In 356 oxide cells both constants were a median 2% above those of a method in VASP, whose static constant erred by about 25% against measured oxides. That one was 1.6 to 1.8 times too high for five of nine films with much La or Zr, and only 0.4 to 0.6 of the four highest measured constants, those of Nb₂O₅, SrTa₂O₆, LaLuO₃ and a bismuth borate.", "electronic_dielectric_constant": 4.21, "static_dielectric_constant": 18.5, "mean_born_charges_e": {"Al": 3.06, "Hf": 4.87, "O": -2.43, "Sc": 3.76, "Zr": 4.98}}, "run_times": ["r²SCAN+rVV10 relaxation, perturbation theory with a field and Allen–Feldman sums in our DFT code (96 atoms): 479 s on 16 vCPUs (AMD EPYC)."]}